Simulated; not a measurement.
{"formula": "Ni3MnTe8", "space_group": "C2/m", "property": "one free layer's structure and bands, and the energy to peel it off the crystal", "method": {"name": "r²SCAN+rVV10", "program": "dft", "known_error": "Layers with moments or a Hubbard U are all but untested against measurement, and in our tests of r²SCAN+rVV10 on others its exfoliation energies lay within the wide scatter of measurements for three crystals and 35% under the one measurement for a fourth, and of gapless layers only graphene has been compared, whose work function it put 0.3 eV too low."}, "notes": ["Energies are for each Å² that the layer has in the crystal.", "The layer's values leave out spin–orbit coupling.", "The free layer keeps the order of spins that it has within the crystal, and no other was tried.", "r²SCAN can give a metal moments that the real one lacks, so the layer's may be false, and so may the bands that it has with them.", "The shortest contact between the crystal's layers is Te–Te.", "The layer was relaxed with about 14 Å of vacuum between its images, keeping its symmetry, and wasn't tested for distortions or unstable vibrations. Its cell is converged to about 0.3% by its stress, with any steps made between relaxations in fixed cells.", "The space group and the ground state are the bulk crystal's, as are the sizes of the errors in the later notes, though their warnings about the method hold for the layer too.", "The remaining notes are on the crystal's structure and ground state.", "r²SCAN+rVV10 can give a metal moments that are too large, or that the real one lacks, and can choose the wrong order."], "caution": "Some of these results are doubtful; see the notes after them.", "values": {"exfoliation_energy_meV_per_Å2": 30.6, "exfoliation_energy_meV_per_atom": 133, "exfoliation_energy_from_a_better_stacking_meV_per_Å2": 31.0, "layer_band_gap_eV": 0.0, "layer_states_at_fermi_level_per_eV_per_atom": 0.49, "layer_work_function_eV": 4.67, "layer_magnetic_order": "antiferromagnetic", "layer_thickness_between_outermost_nuclei_Å": 2.88, "layer_strain_when_freed_percent": {"least": -3.4, "greatest": -3.3}, "layer_spacing_in_the_crystal_Å": 5.43, "shortest_contact_between_layers_Å": 3.47}, "structure": {"free_layer": {"layer_group_in_its_standard_setting": "p-3m1", "cell": {"a": 7.503, "b": 12.969, "gamma": 90.0}, "columns": ["element", "x", "y", "height_Å", "moment_within_its_sphere_μB"], "atoms": [["Ni", 0.0, 0.5, 0.0, -0.07], ["Ni", 0.25, 0.25, 0.0, 0.0], ["Ni", 0.25, 0.75, 0.0, 0.0], ["Ni", 0.5, 0.0, 0.0, 0.07], ["Ni", 0.75, 0.25, 0.0, 0.0], ["Ni", 0.75, 0.75, 0.0, 0.0], ["Mn", 0.0, 0.0, 0.0, -3.27], ["Mn", 0.5, 0.5, 0.0, 3.27], ["Te", 0.0, 0.8288, -1.439, 0.07], ["Te", 0.5, 0.3288, -1.439, -0.07], ["Te", 0.2434, 0.5855, -1.438, -0.05], ["Te", 0.2566, 0.0855, -1.438, 0.05], ["Te", 0.7435, 0.0855, -1.438, 0.05], ["Te", 0.7565, 0.5855, -1.438, -0.05], ["Te", 0.0, 0.333, -1.36, -0.01], ["Te", 0.5, 0.833, -1.36, 0.01], ["Te", 0.0, 0.667, 1.36, -0.01], ["Te", 0.5, 0.167, 1.36, 0.01], ["Te", 0.2434, 0.4145, 1.438, -0.05], ["Te", 0.2566, 0.9145, 1.438, 0.05], ["Te", 0.7435, 0.9145, 1.438, 0.05], ["Te", 0.7565, 0.4145, 1.438, -0.05], ["Te", 0.0, 0.1712, 1.439, 0.07], ["Te", 0.5, 0.6712, 1.439, -0.07]], "relaxed_in": "r²SCAN+rVV10"}, "bulk_crystal": {"cell": {"a": 10.855, "b": 7.759, "c": 8.626, "beta": 128.92}, "sites": [["Ni", "2a", 0, 0, 0], ["Ni", "4f", 0.25, 0.25, 0.5], ["Mn", "2b", 0, 0.5, 0], ["Te", "4i", 0.048, 0, 0.3354], ["Te", "4i", 0.4499, 0, 0.6555], ["Te", "8j", 0.211, 0.2427, 0.1697]], "relaxed_in": "r²SCAN+rVV10", "starting_structure": "a calculated one from the Alexandria database"}}, "ground_state": {"method": "r²SCAN+rVV10", "program": "dft", "energy_above_hull_meV_per_atom": 30, "magnetic_order": "antiferromagnetic"}, "notes_on_the_results": {"notes": ["By an estimate from runs of rigid layers, the crystal would gain 0.4 meV/Å² by sliding its layers to another stacking.", "The cell given is the layer's magnetic one, with 2 times the area of its chemical cell."]}, "run_times": {"this_property": ["r²SCAN+rVV10 single point, 11 runs (24 atoms, spin-polarised): from 63 s (35 k-points, cell with vacuum) to 4.7 min (420 k-points) on 16 vCPUs, summing to 28 min.", "r²SCAN+rVV10 relaxation in a fixed cell, 7 runs (24 atoms, 35 k-points, spin-polarised, cell with vacuum): from 75 s to 4.4 min (both of those: 4 steps) on 16 vCPUs, summing to 16 min.", "r²SCAN+rVV10 single point with band energies (24 atoms, 40 k-points, bands at 71 k-points, spin-polarised, cell with vacuum): 6.7 min on 16 vCPUs (AMD EPYC).", "Together these used 14 vCPU-hours."]}}